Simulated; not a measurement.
{"step": "CCCH2O* → CCCHO* + H*", "face": "Ir(100)", "about": "Part of a network of reactions for the thermal atomic layer deposition of Ir on itself. The slab was cut from the crystal at rev-vdW-DF2's lattice (a = 3.859 Å), and is 7.7 Å thick, with its lowest 60% of atoms held. In rev-vdW-DF2 its surface energy is 22% above that of the lowest face that was tried, (111). In rev-vdW-DF2's tests of this slab with Cl, CO and an adatom, a finer k-mesh than the energies' moved an energy of adsorption by up to 0.009 eV (0.5%), a wider cell (where the site was the same) by 0.02 eV (0.9%), and more held layers by 0.06 eV (3.3%), where the percentages are of those energies' mean size. This face is as it was cut. A real clean Ir(100) takes on a denser, nearly hexagonal top layer, which many adsorbates undo, and which wasn't calculated.", "method": "Plane-wave PAW DFT in our DFT code. rev-vdW-DF2 made the structures and vibrations, from starts that learned potentials proposed, and r²SCAN+rVV10, optB88-vdW and RPBE are single points on those structures. optB88-vdW is close kin to rev-vdW-DF2, so their agreement shows little, and RPBE has no dispersion, so it binds large fragments too weakly. A star marks what is adsorbed. Each fragment is alone in its cell on a clean face, where a film that grows is crowded and rough. Energies are electronic, with no zero-point energy unless they say so. The slab is Ir80, with its lowest 48 atoms held, in a cell of 1.19 nm² by 25 Å, with a dipole correction. Its k-mesh is 2×2 shifted for structures and 3×3 shifted for energies, which are extrapolated from a Gaussian smearing of 0.2 eV. Each energy had a search for lower electronic states. rev-vdW-DF2's also tested for a magnet, and the other methods have spin only where it found one. Wavenumbers are with the slab held still, so by the reduced mass the stretch of a bond to one of its atoms is too low, by up to about half where that atom is much the lighter. Reactants and products are each at their lowest found, and apart, from runs that aren't among those timed here. Atoms count as bonded within 1.22 times the sum of their covalent radii plus 0.1 Å, and hollows of different stacking aren't told apart.", "search": "The learned potential PET-MAD began 18 scans and 40 guesses with the bonds half made, and refined the lowest, which it also tried at 24 other places. Another learned potential climbed from 32 copies of the lowest tops. DFT tried 3 of the lowest paths, and a lower one may exist. Moves between sites and conformers are taken to be faster than the step. One calculator jumped between all these structures, which is the likely cause of any warning on its trajectory's energy.", "known_errors": ["Against 15 barriers of small molecules on Ru, Rh, Ir and NiAl, derived from measurements (three are those of functionals that match molecular beams, one of them RPBE), the mean absolute error was 0.41 eV (46% of the mean size) in rev-vdW-DF2, 0.50 (55%) in r²SCAN+rVV10, 0.35 (39%) in optB88-vdW and 0.16 (18%) in RPBE. On average rev-vdW-DF2 put the 7 from the gas 0.56 eV (77%) too low, the 5 splittings on the surface 0.29 eV (31%) too low and the 3 recombinations 0.28 eV (22%) too high. In rev-vdW-DF2, 29 differences between them of over 0.2 eV (0.87 on average) were 58% off, and 86% had the right sign. So rev-vdW-DF2 missed our pass mark (0.2 eV and 25%, with differences under 50% off and 85% right in sign). RPBE met it. Trends between faces are barely tested. No measured case had a halogen, a precursor or a large ligand, or was on Mo or a silicide.", "A random 162 steps were searched again on PET-MAD alone, about three times as hard and from another seed. In rev-vdW-DF2 its top was over 0.1 eV lower (about 14% of a typical barrier) in 24, and that much higher in 11. Only 10 of the lower ones were converged saddles that lead to the products, and those were at most 0.5 eV lower.", "As a test of the program alone, VASP made r²SCAN+rVV10 single points on the same structures for 1099 steps of smaller fragments without spin. Its barriers differed from our DFT code's by a mean 0.004 eV (0.6% of their mean size), and by at most 0.03."], "outcome": "The top is a saddle that was converged on DFT's forces, with a negative curvature along its mode. DFT relaxations from its two sides gave the structures before and after it. Those could stop at 0.05 eV/Å, so either may be a shelf and no true minimum.", "top_above_the_reactants_eV": {"rev-vdW-DF2": 0.86, "r²SCAN+rVV10": 0.89, "optB88-vdW": 0.88, "RPBE": 0.85, "range": "0.04 eV, 5% of their mean size (0.03 eV without RPBE)"}, "reaction_energy_eV": {"rev-vdW-DF2": -0.36, "r²SCAN+rVV10": -0.47, "optB88-vdW": -0.3, "RPBE": -0.27, "range": "0.20 eV, 57% of their mean size (0.17 eV without RPBE)", "signs": "agree"}, "rates": {"about": "By transition-state theory, at kT/h over the highest in free energy of the top and the two sides, with no tunnelling, diffusion or count of equivalent paths. Where two fragments meet, a constant is per site, and is to be multiplied by both coverages. The adsorbate's atoms vibrate harmonically on a rigid slab, with imaginary modes and those under 50 cm⁻¹ raised to that, which understates the entropy of what is loosely bound.", "°C": [200, 300, 400], "forward": {"rev-vdW-DF2_zero_point_change_to_the_top_eV": -0.09, "rev-vdW-DF2_prefactor_over_the_top_at_300_°C_per_s": "6.6e+12", "log10_rate_constant_per_s": {"rev-vdW-DF2": [4.6, 6.1, 7.1], "r²SCAN+rVV10": [4.3, 5.8, 6.9], "optB88-vdW": [4.4, 5.9, 6.9], "RPBE": [4.7, 6.1, 7.1], "range": [0.4, 0.3, 0.2], "range_without_RPBE": [0.3, 0.3, 0.2]}}, "backward": {"rev-vdW-DF2_zero_point_change_to_the_top_eV": 0.05, "rev-vdW-DF2_prefactor_over_the_top_at_300_°C_per_s": "7.1e+12", "log10_rate_constant_per_s": {"rev-vdW-DF2": [-0.6, 1.7, 3.4], "r²SCAN+rVV10": [-2.2, 0.5, 2.3], "optB88-vdW": [-0.2, 2.1, 3.7], "RPBE": [0.4, 2.6, 4.1], "range": [2.6, 2.1, 1.8], "range_without_RPBE": [2.0, 1.6, 1.4]}}}, "in_rev-vdW-DF2": {"apart": {"CCCH2O*": "C to 4 Ir; C to 2 Ir; O to 2 Ir", "CCCHO*": "C to 3 Ir; C to 2 Ir; C to 1 Ir; O to 2 Ir", "H*": "H to 2 Ir"}, "along_the_path": {"before": {"eV_against_the_top_on_the_structures_mesh": -0.83, "parting_C3–H4_Å": 1.1, "bonded": "C to 4 Ir; C to 2 Ir; O to 2 Ir"}, "top": {"eV_against_the_top_on_the_structures_mesh": 0.0, "parting_C3–H4_Å": 1.2, "bonded": "C to 3 Ir; C to 2 Ir; C to 1 Ir; O to 1 Ir"}, "after": {"eV_against_the_top_on_the_structures_mesh": -1.02, "parting_C3–H4_Å": 2.64, "bonded": "C to 3 Ir; C to 2 Ir; C to 1 Ir; H to 2 Ir; O to 2 Ir"}}, "at_the_top": {"bonds_to_the_slab_Å": {"C1–Ir(s)": [2.03, 2.04, 2.48], "C2–Ir(s)": [2.0, 2.15], "C3–Ir(s)": [2.42], "O6–Ir(s)": [2.07]}, "own_bonds_Å": {"C1–C2": 1.43, "C2–C3": 1.52, "C3–H4": 1.2, "C3–H5": 1.11, "C3–O6": 1.38}, "bader_charge_e": -0.85, "bader_charges_e": {"C1": -0.3, "C2": -0.28, "C3": 0.55, "H4": 0.03, "H5": 0.1, "O6": -0.94}, "work_function_eV": {"clean": 5.81, "with_it": 5.42}, "d_band_centre_of_the_bonded_atoms_when_clean_eV": -2.02, "largest_move_of_a_slab_atom_Å": 0.2, "wavenumbers_cm-1": "317i 130 217 343 382 402 428 464 606 747 891 989 1087 1187 1213 1336 2004 2888", "structure_Å": "C1 0.00 0.00 1.18; C2 -0.08 -1.40 1.46; C3 0.77 -2.40 2.22; H4 1.90 -2.09 1.97; H5 0.75 -2.21 3.32; O6 0.61 -3.74 1.93; Ir(s) -1.37 1.05 0.11; Ir(s) 1.36 1.08 0.11; Ir(s) 1.54 -1.60 0.07; Ir(s) -1.47 -1.70 0.06; Ir(s) 1.33 -4.38 0.10"}}, "run_times": ["a search for a fragment's poses with the learned potential PET-MAD (86 atoms): 532 s on 16 vCPUs (AMD EPYC).", "a search for a step's saddles with the learned potential PET-MAD (86 atoms): 775 s on 16 vCPUs (Intel Xeon).", "rev-vdW-DF2 search for a saddle and its ends in our DFT code, with the learned potential PET-MAD choosing the steps (86 atoms): 4,261 s on 16 vCPUs (Intel Xeon).", "rev-vdW-DF2 relaxation of a slab in our DFT code (80 atoms): 58 s on 16 vCPUs (Intel Xeon).", "rev-vdW-DF2 single point on a slab in our DFT code, with a search for lower electronic states, 3 runs (80 to 86 atoms): 29 to 1,323 s each on 16 vCPUs (AMD EPYC, Intel Xeon).", "r²SCAN+rVV10 single point on a slab in our DFT code, with a search for lower electronic states, 2 runs (80 to 86 atoms): 193 to 332 s each on 16 vCPUs (AMD EPYC).", "optB88-vdW single point on a slab in our DFT code, with a search for lower electronic states, 2 runs (80 to 86 atoms): 49 to 73 s each on 16 vCPUs (AMD EPYC).", "RPBE single point on a slab in our DFT code, with a search for lower electronic states, 2 runs (80 to 86 atoms): 56 to 61 s each on 16 vCPUs (AMD EPYC).", "searches for saddles and their ends with a learned potential, and not DFT (86 atoms): 8 s on one shared H100.", "rev-vdW-DF2 force constants of an adsorbate by finite differences in our DFT code (86 atoms): 1,932 s on 16 vCPUs (Intel Xeon)."]}